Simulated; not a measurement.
{"material": "amorphous Sb₅₉Sn₆Se₃₅", "nominal_atomic_percent": {"Sb": 59.0, "Se": 35.0, "Sn": 6.0}, "how_its_cells_were_made": "A learned potential (a NEP) cooled 6 melts of about 100 atoms (starting temperature 1200 K) at 0.7 to 2.1 K/ps, under 0.3 GPa, and another, PET-MAD, annealed them. VASP, in r²SCAN+rVV10 without spin, then relaxed each glass's atoms and volume at 0 K. The melts were cooled under a load, which was chosen to bring six trial glasses near their measured densities. So fast a quench leaves more disorder than a real glass has, and the composition may really crystallise or unmix.", "cell": "Number 1 of 6. One cell's values scatter about the glass's.", "atoms_in_the_cell": {"Sb": 58, "Se": 34, "Sn": 6}, "structure": {"method": "A learned potential's quench, last relaxed in r²SCAN+rVV10 by our DFT code.", "cubic_cell_side_angstrom": 14.48, "positions_angstrom": {"Sb": [[12.4, 12.11, 1.66], [9.14, 12.77, 8.54], [8.72, 9.53, 11.07], [10.18, 8.62, 3.76], [1.73, 0.68, 11.36], [5.32, 2.64, 12.09], [12.78, 7.46, 3.74], [12.08, 5.59, 11.52], [11.05, 5.49, 6.1], [7.51, 7.65, 5.83], [5.57, 13.61, 0.76], [5.85, 7.62, 12.83], [11.59, 7.66, 7.94], [2.91, 12.03, 3.94], [1.46, 13.37, 6.94], [8.43, 0.2, 12.92], [5.96, 9.55, 2.1], [11.91, 13.57, 13.67], [9.21, 9.35, 7.53], [13.46, 1.99, 1.14], [5.06, 13.69, 9.43], [11.58, 2.47, 13.45], [4.55, 3.82, 6.86], [8.87, 12.11, 3.81], [12.81, 11.85, 10.42], [4.16, 9.44, 4.32], [2.94, 1.09, 13.94], [10.02, 1.29, 1.73], [1.56, 9.09, 8.79], [0.28, 6.27, 12.65], [2.13, 11.3, 1.24], [1.03, 13.94, 0.83], [3.69, 6.07, 5.29], [13.01, 4.66, 2.33], [10.72, 1.3, 6.29], [3.07, 12.6, 11.25], [10.76, 10.74, 5.55], [0.81, 9.09, 12.79], [6.67, 5.06, 3.3], [8.48, 5.28, 7.33], [7.16, 3.38, 5.63], [0.04, 2.34, 8.01], [10.02, 10.49, 1.59], [11.16, 13.88, 3.56], [10.68, 3.49, 3.54], [3.53, 6.05, 10.22], [1.19, 3.35, 14.27], [13.57, 8.99, 10.46], [13.92, 8.29, 6.24], [0.89, 5.68, 6.45], [1.13, 11.86, 9.36], [6.13, 2.64, 1.53], [0.49, 3.74, 4.32], [4.66, 10.99, 14.45], [12.77, 4.67, 8.33], [12.59, 0.85, 9.63], [10.61, 2.78, 8.85], [14.3, 9.51, 2.4]], "Se": [[6.6, 11.55, 9.47], [10.45, 12.17, 12.05], [3.96, 5.28, 12.63], [13.36, 8.62, 0.14], [6.31, 10.43, 5.67], [5.35, 13.33, 3.37], [10.78, 8.18, 12.01], [5.24, 7.23, 1.08], [8.13, 13.9, 6.45], [3.29, 8.66, 10.8], [6.69, 3.63, 10.09], [11.27, 5.09, 13.99], [7.15, 7.64, 10.13], [7.61, 9.61, 13.46], [3.34, 1.7, 5.93], [13.36, 3.07, 11.6], [1.0, 5.62, 10.19], [2.52, 4.37, 1.79], [5.25, 6.99, 7.23], [8.75, 0.52, 9.81], [11.77, 13.73, 7.54], [0.65, 11.31, 5.61], [7.63, 5.8, 13.37], [7.76, 1.2, 3.01], [8.09, 13.04, 0.46], [7.93, 2.61, 13.88], [13.44, 1.82, 5.68], [14.07, 12.54, 12.59], [1.78, 7.91, 3.08], [4.04, 12.8, 6.99], [9.13, 5.31, 2.49], [1.55, 0.55, 3.12], [3.53, 2.11, 10.11], [5.96, 14.35, 12.1]], "Sn": [[2.48, 6.89, 0.68], [4.08, 1.31, 3.47], [6.85, 1.32, 8.09], [4.76, 10.19, 7.86], [8.64, 5.41, 10.81], [9.52, 7.56, 14.35]]}}, "density": {"method": "The volume that VASP's r²SCAN+rVV10 gave after the learned potential's quench.", "known_error": "It was about 4% under the measured density in 32 chalcogenide glasses and films.", "g_per_cm3": 5.72}, "thermal_conductivity": {"method": "Calculated by the harmonic theory of Allen and Feldman, in r²SCAN+rVV10 without spin, by our plane-wave PAW DFT code. That relaxed the cell's atoms again at its volume, to 0.003 eV/Å, and found its force constants by perturbation theory, at 300 eV and Γ. They were interpolated to 4×4×4 wavevectors, with the long-ranged forces of the Born charges. A mode's diffusivity sums its couplings to the others by the heat flux, and we gave that sum's delta function a Gaussian's standard deviation of 0.33 meV, which is four spacings of the lower half of the modes. The modes have Bose–Einstein statistics, and the structure is frozen at every temperature. Anharmonicity, the long free paths of sound waves, any electrons' heat and a film's interfaces are left out.", "known_error": "It usually reads low, and it failed its check on changes. For about 35 chalcogenide glasses and films at room temperature, it gave a median of about 0.75 of the measured value, and 0.6 to 1.15 for eight in ten. Most bulk selenides read about 0.7, as did Ge₂Sb₂Te₅, the best-measured film, while one laboratory's films and two Te-rich glasses mostly read high. It followed the changes among bulk Ge–Ga–Se glasses, but among like tellurides it did worse than assuming none. Other temperatures are unchecked, and many such glasses soften or crystallise below 600 K.", "at_300_k_w_per_m_k": 0.165, "along_x_y_and_z_at_300_k_w_per_m_k": [0.156, 0.18, 0.16], "by_temperature_w_per_m_k": {"100 K": 0.153, "150 K": 0.16, "200 K": 0.163, "250 K": 0.165, "300 K": 0.165, "400 K": 0.166, "500 K": 0.167, "600 K": 0.167}}, "dielectric_response": {"method": "Perturbation theory in r²SCAN+rVV10 by our DFT code, on one shifted k-point, with the ions' part from the harmonic modes at Γ. One soft mode can dominate that part in a cell.", "known_error": "These weren't checked against measurements, and defect levels in a quenched cell's gap can inflate them. In 99 chalcogenide cells the electronic constant was a median 6% above that of a method in VASP, and the static one 9%. In this cell, the program warned that the k-points may be too few for this response.", "electronic_dielectric_constant": 23.0, "static_dielectric_constant": 47.1, "mean_born_charges_e": {"Sb": 1.25, "Se": -2.7, "Sn": 3.27}}, "notes_on_the_results": {"remarks": ["4 of the 6 melts showed Bragg peaks at first, and ended amorphous only when cooled again, faster."]}, "run_times": ["r²SCAN+rVV10 relaxation, perturbation theory with a field and Allen–Feldman sums in our DFT code (98 atoms): 979 s on 16 vCPUs (AMD EPYC)."]}